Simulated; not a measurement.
{"formula": "YAgSe2", "space_group": "P-42_1m", "property": "refractive index and optical absorption", "method": {"name": "r²SCAN by independent particles, moved to HSE06's gap, without excitons, local fields, phonons or spin–orbit coupling", "program": "dft", "known_error": "In our tests on 54 crystals with direct gaps over 1.2 eV, it missed the refractive index measured below the gap by 3% on average, while Abbe numbers were about a quarter too high, and absorption near the edge was often only half the measured."}, "notes": ["The onsets share the error of HSE06's gap. In our tests on 80 compounds of Cu or Ag, HSE06 missed the measured gap by 0.35 eV on average, and was usually too narrow.", "The remaining notes are on the crystal's structure and ground state.", "r²SCAN puts Cu's and Ag's filled d levels too high, so such a compound's gap is typically 0.6 to 1.1 eV too narrow, and can close."], "caution": "Some of these results are doubtful; see the notes after them.", "values": {"refractive_index_at_long_wavelengths": 2.73, "electronic_permittivity": 7.44, "refractive_index_at_589_nm": 3.04, "refractive_index_at_589_nm_by_polarisation": {"across c": 3.06, "along c": 3.0}, "birefringence_at_long_wavelengths": 0.084, "birefringence_at_589_nm": 0.059, "abbe_number": null, "onset_of_direct_absorption_at_1_per_μm_eV": 2.36, "onset_above_band_gap_eV": 0.53, "onset_of_direct_absorption_at_10_per_μm_eV": 3.03, "direct_absorption_at_589_nm_per_μm": 0.0078, "efficiency_of_an_ideal_solar_cell_0.5_μm_thick_by_direct_absorption_percent": 11.0}, "structure": {"cell": {"a": 6.781, "c": 4.281}, "sites": [["Ag", "2a", 0, 0, 0], ["Y", "2c", 0, 0.5, 0.2171], ["Se", "4e", 0.2015, 0.7015, 0.7245]], "relaxed_in": "r²SCAN", "starting_structure": "a calculated one from the Alexandria database"}, "ground_state": {"method": "r²SCAN", "program": "dft", "energy_above_hull_meV_per_atom": 0, "magnetic_order": "none"}, "notes_on_the_results": {"notes": ["Every transition is moved up by 0.47 eV, which makes the least direct gap 1.83 eV, as in HSE06. That is also its band gap.", "The transition across r²SCAN's least direct gap, at Γ, is forbidden or nearly so: its Kane energy 2|p|²/m is under 0.01 eV. The first transition at that point whose mean Kane energy is 1 eV or more lies 0.53 eV higher.", "Direct absorption that is under 1 per μm, but can still matter in a thick piece, begins at the least direct gap of 1.83 eV.", "Some polarisation reaches 1 per μm at 2.33 eV, and at 2.52 eV all of them do, a spread of 0.19 eV. By axis, it is first reached at 2.52 eV across c and 2.33 eV along c.", "Up to 9 eV, the mean ε₂, smoothed by 0.1 eV, has peaks of 11 at 4.0 eV and 7.9 at 7.4 eV.", "Light of 589 nm lies above the direct gap, so the index there is the real part of a complex one, which we haven't tested and which can change fast with the wavelength. The mean index rises by 0.3236 from 656 to 486 nm, for an Abbe number of 6.3, which doesn't count, since the crystal absorbs at or near those wavelengths.", "Sunlight (AM1.5G) offers 18.9 mA/cm² above the band gap of 1.83 eV, of which a film 500 nm thick on a mirror, with no reflection at its front, absorbs 7.9. With only the radiative loss of a perfect absorber with that gap, a film's efficiency would be 11.0%."]}, "run_times": {"this_property": ["HSE06 single point with band energies (8 atoms, 108 k-points, bands at 3 k-points): 40 s on 16 vCPUs (AMD EPYC).", "r²SCAN single point with independent-particle optics, 2 runs (8 atoms, 80 k-points): 16 s (1 k-point for the optics, 23 empty bands) and 2.9 min (47 empty bands, k·p interpolation between the k-points) on 4 vCPUs (AMD EPYC).", "Together these used 23 vCPU-minutes."]}}